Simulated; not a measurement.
{"material": "amorphous Ta₀.₇La₀.₃O₂.₂ on 4H-SiC", "family": "amorphous insulators on GaN and silicon carbide", "design": {"channel": "4H-SiC", "host": "Ta", "guest": "La", "share": 0.3, "nitrogen": 0}, "what": "one periodic stack of amorphous Ta₀.₇La₀.₃O₂.₂ and 4H-SiC(0001), with two interfaces", "formula": "La9Ta21C120H24O78Si120", "method": "Quenched from the melt with the learned potential PET-MAD, and partly relaxed in r²SCAN with the channel's inner planes held. The barriers use this stack's line-up, HSE06 edges for the channel, and dielectric-dependent PBE0 edges for the vibrating glass. The channel is two mirrored halves, whose backs are capped with hydrogen and face each other across a gap.", "check_against_measurements": {"summary": "Barriers for holes were compared with 18 photoemission values from three groups, mostly of simple oxides on GaN. A change of insulator within one group's values was 0.63 eV off, against 1.03 eV for predicting no change, but among the metal oxides alone it was hardly better than predicting no change. Barriers for electrons failed the same check (1.6 eV off, no better than no change), and oxynitrides, the interface's own dipole and the other properties are unchecked.", "properties": {"barrier for holes": {"bar": "missed, with an error in a change of 0.63 eV, where 0.5 was allowed and predicting no change gives 1.03", "least_change_taken_as_resolved": "0.65 eV"}}, "failed": {"barrier for electrons": "an error in a change of 1.63 eV, against a bar of 0.50 and 1.60 for predicting no change"}}, "caveats": ["The hybrid's gaps of these glasses can miss those of real films by about 2 eV either way. Silica's is 9.9 eV against a measured 8.9 (Afanas'ev and Stesmans, 2000), and MgO's barriers on GaN are 2.3 eV for holes and 0.1 for electrons, against a measured 1.2 and 2.8 (Supardan and colleagues, 2019)."], "caution": "Some of these results are doubtful; see the notes after them.", "quench_ps": 13.8, "barriers_ev": {"electrons": 0.455, "holes": 2.132}, "r2scan_gap_at_one_k_point_ev": 2.268, "largest_force_left_ev_angstrom": 0.042, "structure_from_learned_potential": {"lattice_angstrom": [[9.228, 5.328, 0.0], [-9.228, 5.328, 0.0], [0.0, 0.0, 46.339]], "sites_fractional": [["Si", 0.9999, 0.5029, 0.5898], ["Si", 0.1711, 0.8365, 0.5925], ["Si", 0.9959, 0.9943, 0.594], ["Si", 0.1712, 0.3347, 0.594], ["Si", 0.33, 0.665, 0.5933], ["Si", 0.3343, 0.1629, 0.5924], ["Si", 0.5012, 0.5012, 0.5929], ["Si", 0.6651, 0.8345, 0.5904], ["Si", 0.5005, 0.0007, 0.5888], ["Si", 0.6673, 0.3337, 0.5911], ["Si", 0.8346, 0.6633, 0.5903], ["Si", 0.8344, 0.1698, 0.5897], ["C", 0.1673, 0.6691, 0.578], ["C", 0.3342, 0.0003, 0.5771], ["C", 0.1659, 0.1642, 0.5802], ["C", 0.3344, 0.5006, 0.5787], ["C", 0.4982, 0.8316, 0.5779], ["C", 0.4993, 0.3326, 0.5787], ["C", 0.6681, 0.6686, 0.5785], ["C", 0.8333, 0.0008, 0.5781], ["C", 0.6673, 0.168, 0.5769], ["C", 0.8319, 0.4977, 0.5764], ["C", 0.002, 0.8325, 0.5786], ["C", 0.0036, 0.3351, 0.5786], ["Si", 0.1669, 0.6674, 0.5373], ["Si", 0.3329, 0.0, 0.5367], ["Si", 0.1665, 0.1663, 0.5383], ["Si", 0.3333, 0.4999, 0.5379], ["Si", 0.4992, 0.8322, 0.537], ["Si", 0.4994, 0.3331, 0.5376], ["Si", 0.6665, 0.667, 0.5373], ["Si", 0.8336, 1.0, 0.5371], ["Si", 0.6667, 0.1672, 0.5364], ["Si", 0.8329, 0.4996, 0.5364], ["Si", 0.0008, 0.8334, 0.5376], ["Si", 0.0014, 0.3338, 0.5373], ["C", 0.1667, 0.5, 0.5236], ["C", 0.3333, 0.8333, 0.5236], ["C", 0.1667, 1.0, 0.5236], ["C", 0.3333, 0.3333, 0.5236], ["C", 0.5, 0.6667, 0.5236], ["C", 0.5, 0.1667, 0.5236], ["C", 0.6667, 0.5, 0.5236], ["C", 0.8333, 0.8333, 0.5236], ["C", 0.6667, 1.0, 0.5236], ["C", 0.8333, 0.3333, 0.5236], ["C", 0.0, 0.6667, 0.5236], ["C", 0.0, 0.1667, 0.5236], ["Si", 0.1667, 0.5, 0.4827], ["Si", 0.3333, 0.8333, 0.4827], ["Si", 0.1667, 1.0, 0.4827], ["Si", 0.3333, 0.3333, 0.4827], ["Si", 0.5, 0.6667, 0.4827], ["Si", 0.5, 0.1667, 0.4827], ["Si", 0.6667, 0.5, 0.4827], ["Si", 0.8333, 0.8333, 0.4827], ["Si", 0.6667, 1.0, 0.4827], ["Si", 0.8333, 0.3333, 0.4827], ["Si", 0.0, 0.6667, 0.4827], ["Si", 0.0, 0.1667, 0.4827], ["C", 0.1667, 0.6667, 0.4691], ["C", 0.3333, 0.0, 0.4691], ["C", 0.1667, 0.1667, 0.4691], ["C", 0.3333, 0.5, 0.4691], ["C", 0.5, 0.8333, 0.4691], ["C", 0.5, 0.3333, 0.4691], ["C", 0.6667, 0.6667, 0.4691], ["C", 0.8333, 0.0, 0.4691], ["C", 0.6667, 0.1667, 0.4691], ["C", 0.8333, 0.5, 0.4691], ["C", 0.0, 0.8333, 0.4691], ["C", 0.0, 0.3333, 0.4691], ["Si", 0.1667, 0.6667, 0.4284], ["Si", 0.3333, 0.0, 0.4284], ["Si", 0.1667, 0.1667, 0.4284], ["Si", 0.3333, 0.5, 0.4284], ["Si", 0.5, 0.8333, 0.4284], ["Si", 0.5, 0.3333, 0.4284], ["Si", 0.6667, 0.6667, 0.4284], ["Si", 0.8333, 0.0, 0.4284], ["Si", 0.6667, 0.1667, 0.4284], ["Si", 0.8333, 0.5, 0.4284], ["Si", 0.0, 0.8333, 0.4284], ["Si", 0.0, 0.3333, 0.4284], ["C", 1.0, 0.5, 0.4149], ["C", 0.1667, 0.8333, 0.4149], ["C", 0.0, 0.0, 0.4149], ["C", 0.1667, 0.3333, 0.4149], ["C", 0.3333, 0.6667, 0.4149], ["C", 0.3333, 0.1667, 0.4149], ["C", 0.5, 0.5, 0.4149], ["C", 0.6667, 0.8333, 0.4149], ["C", 0.5, 1.0, 0.4149], ["C", 0.6667, 0.3333, 0.4149], ["C", 0.8333, 0.6667, 0.4149], ["C", 0.8333, 0.1667, 0.4149], ["Si", 1.0, 0.5, 0.374], ["Si", 0.1667, 0.8333, 0.374], ["Si", 0.0, 0.0, 0.374], ["Si", 0.1667, 0.3333, 0.374], ["Si", 0.3333, 0.6667, 0.374], ["Si", 0.3333, 0.1667, 0.374], ["Si", 0.5, 0.5, 0.374], ["Si", 0.6667, 0.8333, 0.374], ["Si", 0.5, 1.0, 0.374], ["Si", 0.6667, 0.3333, 0.374], ["Si", 0.8333, 0.6667, 0.374], ["Si", 0.8333, 0.1667, 0.374], ["C", 0.1667, 0.6667, 0.3604], ["C", 0.3333, 0.0, 0.3604], ["C", 0.1667, 0.1667, 0.3604], ["C", 0.3333, 0.5, 0.3604], ["C", 0.5, 0.8333, 0.3604], ["C", 0.5, 0.3333, 0.3604], ["C", 0.6667, 0.6667, 0.3604], ["C", 0.8333, 0.0, 0.3604], ["C", 0.6667, 0.1667, 0.3604], ["C", 0.8333, 0.5, 0.3604], ["C", 0.0, 0.8333, 0.3604], ["C", 0.0, 0.3333, 0.3604], ["H", 0.1667, 0.6667, 0.3373], ["H", 0.3333, 0.0, 0.3373], ["H", 0.1667, 0.1667, 0.3373], ["H", 0.3333, 0.5, 0.3373], ["H", 0.5, 0.8333, 0.3373], ["H", 0.5, 0.3333, 0.3373], ["H", 0.6667, 0.6667, 0.3373], ["H", 0.8333, 0.0, 0.3373], ["H", 0.6667, 0.1667, 0.3373], ["H", 0.8333, 0.5, 0.3373], ["H", 0.0, 0.8333, 0.3373], ["H", 0.0, 0.3333, 0.3373], ["Si", 0.995, 0.4969, 0.0002], ["Si", 0.167, 0.8358, 0.9998], ["Si", 0.9967, 0.0001, 0.0004], ["Si", 0.1646, 0.3369, 0.0001], ["Si", 0.3341, 0.6675, 0.9998], ["Si", 0.3315, 0.167, 0.0004], ["Si", 0.4974, 0.5021, 0.001], ["Si", 0.667, 0.8347, 0.0004], ["Si", 0.497, 0.0031, 0.9989], ["Si", 0.6633, 0.3374, 0.0008], ["Si", 0.8347, 0.6687, 0.9992], ["Si", 0.8318, 0.1654, 0.0026], ["C", 0.1648, 0.6662, 0.0121], ["C", 0.3316, 0.001, 0.0141], ["C", 0.1649, 0.1689, 0.0128], ["C", 0.3316, 0.5013, 0.0141], ["C", 0.4992, 0.8358, 0.0127], ["C", 0.4962, 0.3347, 0.0141], ["C", 0.6662, 0.6671, 0.0132], ["C", 0.8314, 0.9994, 0.0149], ["C", 0.6646, 0.1687, 0.0131], ["C", 0.8323, 0.5013, 0.0138], ["C", 0.0007, 0.835, 0.0134], ["C", 0.9986, 0.3338, 0.0144], ["Si", 0.1663, 0.6667, 0.0538], ["Si", 0.3329, 0.0, 0.0544], ["Si", 0.1664, 0.1671, 0.0541], ["Si", 0.3331, 0.5001, 0.0546], ["Si", 0.4998, 0.8339, 0.0539], ["Si", 0.4992, 0.3335, 0.0546], ["Si", 0.6668, 0.6667, 0.0542], ["Si", 0.833, 0.9996, 0.055], ["Si", 0.6659, 0.1669, 0.0542], ["Si", 0.8333, 0.5004, 0.0543], ["Si", 0.0003, 0.8336, 0.0542], ["Si", 0.0, 0.3336, 0.0548], ["C", 0.1667, 0.5, 0.0678], ["C", 0.3333, 0.8333, 0.0678], ["C", 0.1667, 1.0, 0.0678], ["C", 0.3333, 0.3333, 0.0678], ["C", 0.5, 0.6667, 0.0678], ["C", 0.5, 0.1667, 0.0678], ["C", 0.6667, 0.5, 0.0678], ["C", 0.8333, 0.8333, 0.0678], ["C", 0.6667, 1.0, 0.0678], ["C", 0.8333, 0.3333, 0.0678], ["C", 0.0, 0.6667, 0.0678], ["C", 0.0, 0.1667, 0.0678], ["Si", 0.1667, 0.5, 0.1087], ["Si", 0.3333, 0.8333, 0.1087], ["Si", 0.1667, 1.0, 0.1087], ["Si", 0.3333, 0.3333, 0.1087], ["Si", 0.5, 0.6667, 0.1087], ["Si", 0.5, 0.1667, 0.1087], ["Si", 0.6667, 0.5, 0.1087], ["Si", 0.8333, 0.8333, 0.1087], ["Si", 0.6667, 1.0, 0.1087], ["Si", 0.8333, 0.3333, 0.1087], ["Si", 0.0, 0.6667, 0.1087], ["Si", 0.0, 0.1667, 0.1087], ["C", 0.1667, 0.6667, 0.1223], ["C", 0.3333, 0.0, 0.1223], ["C", 0.1667, 0.1667, 0.1223], ["C", 0.3333, 0.5, 0.1223], ["C", 0.5, 0.8333, 0.1223], ["C", 0.5, 0.3333, 0.1223], ["C", 0.6667, 0.6667, 0.1223], ["C", 0.8333, 0.0, 0.1223], ["C", 0.6667, 0.1667, 0.1223], ["C", 0.8333, 0.5, 0.1223], ["C", 0.0, 0.8333, 0.1223], ["C", 0.0, 0.3333, 0.1223], ["Si", 0.1667, 0.6667, 0.163], ["Si", 0.3333, 0.0, 0.163], ["Si", 0.1667, 0.1667, 0.163], ["Si", 0.3333, 0.5, 0.163], ["Si", 0.5, 0.8333, 0.163], ["Si", 0.5, 0.3333, 0.163], ["Si", 0.6667, 0.6667, 0.163], ["Si", 0.8333, 0.0, 0.163], ["Si", 0.6667, 0.1667, 0.163], ["Si", 0.8333, 0.5, 0.163], ["Si", 0.0, 0.8333, 0.163], ["Si", 0.0, 0.3333, 0.163], ["C", 1.0, 0.5, 0.1765], ["C", 0.1667, 0.8333, 0.1765], ["C", 0.0, 0.0, 0.1765], ["C", 0.1667, 0.3333, 0.1765], ["C", 0.3333, 0.6667, 0.1765], ["C", 0.3333, 0.1667, 0.1765], ["C", 0.5, 0.5, 0.1765], ["C", 0.6667, 0.8333, 0.1765], ["C", 0.5, 1.0, 0.1765], ["C", 0.6667, 0.3333, 0.1765], ["C", 0.8333, 0.6667, 0.1765], ["C", 0.8333, 0.1667, 0.1765], ["Si", 1.0, 0.5, 0.2173], ["Si", 0.1667, 0.8333, 0.2173], ["Si", 0.0, 0.0, 0.2173], ["Si", 0.1667, 0.3333, 0.2173], ["Si", 0.3333, 0.6667, 0.2173], ["Si", 0.3333, 0.1667, 0.2173], ["Si", 0.5, 0.5, 0.2173], ["Si", 0.6667, 0.8333, 0.2173], ["Si", 0.5, 1.0, 0.2173], ["Si", 0.6667, 0.3333, 0.2173], ["Si", 0.8333, 0.6667, 0.2173], ["Si", 0.8333, 0.1667, 0.2173], ["C", 0.1667, 0.6667, 0.231], ["C", 0.3333, 0.0, 0.231], ["C", 0.1667, 0.1667, 0.231], ["C", 0.3333, 0.5, 0.231], ["C", 0.5, 0.8333, 0.231], ["C", 0.5, 0.3333, 0.231], ["C", 0.6667, 0.6667, 0.231], ["C", 0.8333, 0.0, 0.231], ["C", 0.6667, 0.1667, 0.231], ["C", 0.8333, 0.5, 0.231], ["C", 0.0, 0.8333, 0.231], ["C", 0.0, 0.3333, 0.231], ["H", 0.1667, 0.6667, 0.254], ["H", 0.3333, 0.0, 0.254], ["H", 0.1667, 0.1667, 0.254], ["H", 0.3333, 0.5, 0.254], ["H", 0.5, 0.8333, 0.254], ["H", 0.5, 0.3333, 0.254], ["H", 0.6667, 0.6667, 0.254], ["H", 0.8333, 0.0, 0.254], ["H", 0.6667, 0.1667, 0.254], ["H", 0.8333, 0.5, 0.254], ["H", 0.0, 0.8333, 0.254], ["H", 0.0, 0.3333, 0.254], ["O", 0.6884, 0.9965, 0.9174], ["O", 0.666, 0.3111, 0.7243], ["O", 0.2367, 0.6241, 0.8449], ["O", 0.0741, 0.7787, 0.8048], ["O", 0.8821, 0.6365, 0.7259], ["O", 0.2485, 0.8695, 0.6863], ["O", 0.3397, 0.6537, 0.9644], ["Ta", 0.2808, 0.6805, 0.7558], ["La", 0.9882, 0.4794, 0.8205], ["O", 0.5097, 0.5025, 0.6276], ["Ta", 0.7305, 0.9234, 0.8367], ["O", 0.7883, 0.7814, 0.8381], ["Ta", 0.0649, 0.7745, 0.71], ["O", 0.9795, 0.9957, 0.9656], ["O", 0.4772, 0.4352, 0.7167], ["O", 0.1468, 0.6563, 0.7272], ["O", 0.1255, 0.448, 0.917], ["O", 0.8301, 0.6408, 0.6253], ["O", 0.6859, 0.4928, 0.6771], ["O", 0.5384, 0.9929, 0.6746], ["O", 0.7939, 0.2947, 0.9179], ["Ta", 0.8484, 0.1072, 0.7672], ["O", 0.3838, 0.5729, 0.6815], ["Ta", 0.9754, 0.0938, 0.7071], ["O", 0.334, 0.1632, 0.9648], ["O", 0.0902, 0.9473, 0.8525], ["O", 0.8165, 0.0106, 0.6752], ["O", 0.3537, 0.8561, 0.7759], ["Ta", 0.5206, 0.0749, 0.7959], ["O", 0.4072, 0.1452, 0.6809], ["Ta", 0.686, 0.0132, 0.6485], ["O", 0.9753, 0.6728, 0.6737], ["O", 0.0034, 0.3917, 0.864], ["O", 0.8402, 0.1629, 0.967], ["O", 0.6565, 0.5088, 0.7624], ["O", 0.9894, 0.5061, 0.6251], ["O", 0.4523, 0.4216, 0.8088], ["Ta", 0.2094, 0.9608, 0.7837], ["O", 0.6586, 0.8487, 0.6275], ["La", 0.3946, 0.8696, 0.8573], ["La", 0.2252, 0.3368, 0.7826], ["O", 0.3444, 0.148, 0.6281], ["O", 0.8164, 0.1674, 0.6257], ["O", 0.9752, 0.659, 0.8666], ["O", 0.979, 0.4715, 0.9648], ["O", 0.1579, 0.0923, 0.7937], ["O", 0.6036, 0.1158, 0.8687], ["O", 0.0354, 0.1438, 0.7475], ["O", 0.5848, 0.9719, 0.8188], ["O", 0.1804, 0.3422, 0.6293], ["O", 0.3159, 0.6635, 0.6278], ["Ta", 0.6815, 0.4864, 0.7198], ["O", 0.7985, 0.9591, 0.7929], ["O", 0.5089, 0.007, 0.6248], ["O", 0.6778, 0.7087, 0.7097], ["Ta", 0.3173, 0.0054, 0.9386], ["O", 0.174, 0.5469, 0.7855], ["La", 0.5126, 0.0613, 0.7217], ["Ta", 0.6112, 0.1126, 0.9066], ["O", 0.4881, 0.1984, 0.9196], ["O", 0.8904, 0.3809, 0.6752], ["O", 0.3538, 0.5413, 0.7505], ["O", 0.8019, 0.5611, 0.8185], ["O", 0.141, 0.8938, 0.7457], ["O", 0.4086, 0.9424, 0.9095], ["O", 0.3626, 0.3708, 0.9203], ["Ta", 0.1982, 0.4866, 0.8735], ["O", 0.1798, 0.8478, 0.964], ["O", 0.1605, 0.3556, 0.9646], ["O", 0.4059, 0.1118, 0.7669], ["O", 0.6484, 0.3528, 0.9662], ["O", 0.8778, 0.0678, 0.8565], ["Ta", 0.9595, 0.7697, 0.838], ["O", 0.3489, 0.0056, 0.8193], ["O", 0.9698, 0.9676, 0.6282], ["O", 0.1663, 0.9722, 0.9145], ["La", 0.9392, 0.7001, 0.9206], ["O", 0.6852, 0.5163, 0.9145], ["Ta", 0.8293, 0.4775, 0.6526], ["O", 0.2394, 0.3502, 0.8609], ["La", 0.1516, 0.5007, 0.6606], ["O", 0.6572, 0.0929, 0.766], ["O", 0.4825, 0.0105, 0.9642], ["La", 0.0935, 0.1155, 0.8815], ["O", 0.5806, 0.8274, 0.8623], ["Ta", 0.3558, 0.9936, 0.6542], ["Ta", 0.6283, 0.4438, 0.7994], ["O", 0.8638, 0.8631, 0.9108], ["O", 0.974, 0.1607, 0.9217], ["Ta", 0.5417, 0.3855, 0.9362], ["O", 0.0054, 0.9308, 0.7004], ["O", 0.2006, 0.8621, 0.6277], ["O", 0.6822, 0.3382, 0.6267], ["O", 0.8454, 0.6718, 0.9647], ["La", 0.3864, 0.3453, 0.6629], ["Ta", 0.8284, 0.966, 0.9377], ["Ta", 0.9515, 0.3151, 0.9386], ["O", 0.4835, 0.4992, 0.9648], ["La", 0.8249, 0.7878, 0.6609], ["O", 0.9552, 0.2712, 0.7899], ["Ta", 0.4817, 0.6262, 0.7156], ["Ta", 0.3182, 0.5097, 0.9365], ["O", 0.4536, 0.7858, 0.7286], ["O", 0.8055, 0.087, 0.725], ["O", 0.3649, 0.6172, 0.9024], ["O", 0.682, 0.844, 0.9654], ["O", 0.6363, 0.2729, 0.8075], ["O", 0.1148, 0.257, 0.6903]]}, "structure_after_r2scan": {"lattice_angstrom": [[9.228, 5.328, 0.0], [-9.228, 5.328, 0.0], [0.0, 0.0, 46.339]], "sites_fractional": [["Si", 0.0012, 0.5024, 0.5896], ["Si", 0.1726, 0.8358, 0.5923], ["Si", 0.9978, 0.994, 0.5935], ["Si", 0.1721, 0.3337, 0.5935], ["Si", 0.3308, 0.6636, 0.5929], ["Si", 0.3357, 0.1621, 0.592], ["Si", 0.5013, 0.4992, 0.5926], ["Si", 0.6662, 0.8331, 0.5901], ["Si", 0.5019, 0.0002, 0.5884], ["Si", 0.6689, 0.3333, 0.5907], ["Si", 0.8358, 0.6626, 0.5902], ["Si", 0.8348, 0.1682, 0.5894], ["C", 0.1683, 0.6683, 0.5778], ["C", 0.3356, 0.9996, 0.5769], ["C", 0.1672, 0.1635, 0.5799], ["C", 0.3354, 0.4997, 0.5784], ["C", 0.4992, 0.8308, 0.5778], ["C", 0.5006, 0.3317, 0.5785], ["C", 0.6688, 0.6672, 0.5785], ["C", 0.8343, 0.9998, 0.5779], ["C", 0.6684, 0.1675, 0.5767], ["C", 0.8334, 0.4975, 0.5763], ["C", 0.0031, 0.8319, 0.5785], ["C", 0.004, 0.3341, 0.5785], ["Si", 0.167, 0.6673, 0.5372], ["Si", 0.3331, 0.9998, 0.5366], ["Si", 0.1668, 0.1661, 0.5382], ["Si", 0.3335, 0.4997, 0.5378], ["Si", 0.4993, 0.832, 0.5369], ["Si", 0.4996, 0.3328, 0.5375], ["Si", 0.6667, 0.6668, 0.5373], ["Si", 0.8338, 0.9998, 0.5371], ["Si", 0.6669, 0.1672, 0.5364], ["Si", 0.8332, 0.4995, 0.5364], ["Si", 0.0011, 0.8332, 0.5376], ["Si", 0.0013, 0.3335, 0.5373], ["C", 0.1667, 0.5, 0.5236], ["C", 0.3333, 0.8333, 0.5236], ["C", 0.1667, 1.0, 0.5236], ["C", 0.3333, 0.3333, 0.5236], ["C", 0.5, 0.6667, 0.5236], ["C", 0.5, 0.1667, 0.5236], ["C", 0.6667, 0.5, 0.5236], ["C", 0.8333, 0.8333, 0.5236], ["C", 0.6667, 1.0, 0.5236], ["C", 0.8333, 0.3333, 0.5236], ["C", 0.0, 0.6667, 0.5236], ["C", 0.0, 0.1667, 0.5236], ["Si", 0.1667, 0.5, 0.4827], ["Si", 0.3333, 0.8333, 0.4827], ["Si", 0.1667, 1.0, 0.4827], ["Si", 0.3333, 0.3333, 0.4827], ["Si", 0.5, 0.6667, 0.4827], ["Si", 0.5, 0.1667, 0.4827], ["Si", 0.6667, 0.5, 0.4827], ["Si", 0.8333, 0.8333, 0.4827], ["Si", 0.6667, 1.0, 0.4827], ["Si", 0.8333, 0.3333, 0.4827], ["Si", 0.0, 0.6667, 0.4827], ["Si", 0.0, 0.1667, 0.4827], ["C", 0.1667, 0.6667, 0.4691], ["C", 0.3333, 0.0, 0.4691], ["C", 0.1667, 0.1667, 0.4691], ["C", 0.3333, 0.5, 0.4691], ["C", 0.5, 0.8333, 0.4691], ["C", 0.5, 0.3333, 0.4691], ["C", 0.6667, 0.6667, 0.4691], ["C", 0.8333, 0.0, 0.4691], ["C", 0.6667, 0.1667, 0.4691], ["C", 0.8333, 0.5, 0.4691], ["C", 0.0, 0.8333, 0.4691], ["C", 0.0, 0.3333, 0.4691], ["Si", 0.1667, 0.6667, 0.4284], ["Si", 0.3333, 0.0, 0.4284], ["Si", 0.1667, 0.1667, 0.4284], ["Si", 0.3333, 0.5, 0.4284], ["Si", 0.5, 0.8333, 0.4284], ["Si", 0.5, 0.3333, 0.4284], ["Si", 0.6667, 0.6667, 0.4284], ["Si", 0.8333, 0.0, 0.4284], ["Si", 0.6667, 0.1667, 0.4284], ["Si", 0.8333, 0.5, 0.4284], ["Si", 0.0, 0.8333, 0.4284], ["Si", 0.0, 0.3333, 0.4284], ["C", 1.0, 0.5, 0.4149], ["C", 0.1667, 0.8333, 0.4149], ["C", 0.0, 0.0, 0.4149], ["C", 0.1667, 0.3333, 0.4149], ["C", 0.3333, 0.6667, 0.4149], ["C", 0.3333, 0.1667, 0.4149], ["C", 0.5, 0.5, 0.4149], ["C", 0.6667, 0.8333, 0.4149], ["C", 0.5, 1.0, 0.4149], ["C", 0.6667, 0.3333, 0.4149], ["C", 0.8333, 0.6667, 0.4149], ["C", 0.8333, 0.1667, 0.4149], ["Si", 1.0, 0.5, 0.374], ["Si", 0.1667, 0.8333, 0.374], ["Si", 0.0, 0.0, 0.374], ["Si", 0.1667, 0.3333, 0.374], ["Si", 0.3333, 0.6667, 0.374], ["Si", 0.3333, 0.1667, 0.374], ["Si", 0.5, 0.5, 0.374], ["Si", 0.6667, 0.8333, 0.374], ["Si", 0.5, 1.0, 0.374], ["Si", 0.6667, 0.3333, 0.374], ["Si", 0.8333, 0.6667, 0.374], ["Si", 0.8333, 0.1667, 0.374], ["C", 0.1667, 0.6667, 0.3604], ["C", 0.3333, 0.0, 0.3604], ["C", 0.1667, 0.1667, 0.3604], ["C", 0.3333, 0.5, 0.3604], ["C", 0.5, 0.8333, 0.3604], ["C", 0.5, 0.3333, 0.3604], ["C", 0.6667, 0.6667, 0.3604], ["C", 0.8333, 0.0, 0.3604], ["C", 0.6667, 0.1667, 0.3604], ["C", 0.8333, 0.5, 0.3604], ["C", 0.0, 0.8333, 0.3604], ["C", 0.0, 0.3333, 0.3604], ["H", 0.1667, 0.6667, 0.3373], ["H", 0.3333, 0.0, 0.3373], ["H", 0.1667, 0.1667, 0.3373], ["H", 0.3333, 0.5, 0.3373], ["H", 0.5, 0.8333, 0.3373], ["H", 0.5, 0.3333, 0.3373], ["H", 0.6667, 0.6667, 0.3373], ["H", 0.8333, 0.0, 0.3373], ["H", 0.6667, 0.1667, 0.3373], ["H", 0.8333, 0.5, 0.3373], ["H", 0.0, 0.8333, 0.3373], ["H", 0.0, 0.3333, 0.3373], ["Si", 0.9946, 0.4965, 1.0], ["Si", 0.1663, 0.8344, 0.9997], ["Si", 0.9965, 0.9993, 0.0003], ["Si", 0.1642, 0.336, 1.0], ["Si", 0.334, 0.6668, 0.9997], ["Si", 0.3311, 0.1659, 0.0001], ["Si", 0.4973, 0.5014, 0.0009], ["Si", 0.6666, 0.8338, 0.0003], ["Si", 0.4972, 0.0021, 0.9988], ["Si", 0.6632, 0.3365, 0.0007], ["Si", 0.8338, 0.6677, 0.9994], ["Si", 0.8313, 0.1645, 0.0023], ["C", 0.1647, 0.6654, 0.012], ["C", 0.3314, 0.0001, 0.0138], ["C", 0.1649, 0.1682, 0.0125], ["C", 0.3314, 0.5004, 0.0139], ["C", 0.4991, 0.835, 0.0126], ["C", 0.496, 0.3338, 0.0139], ["C", 0.6656, 0.6664, 0.0133], ["C", 0.8313, 0.999, 0.0148], ["C", 0.6645, 0.1681, 0.0129], ["C", 0.8319, 0.5005, 0.0137], ["C", 0.0004, 0.8343, 0.0133], ["C", 0.9982, 0.3331, 0.0142], ["Si", 0.1662, 0.6664, 0.0538], ["Si", 0.3329, 0.9999, 0.0543], ["Si", 0.1664, 0.167, 0.054], ["Si", 0.3329, 0.4999, 0.0545], ["Si", 0.4997, 0.8337, 0.0539], ["Si", 0.499, 0.3333, 0.0545], ["Si", 0.6666, 0.6665, 0.0542], ["Si", 0.8329, 0.9994, 0.0548], ["Si", 0.6659, 0.1667, 0.0541], ["Si", 0.8332, 0.5001, 0.0543], ["Si", 0.0003, 0.8335, 0.0541], ["Si", 0.9999, 0.3334, 0.0546], ["C", 0.1667, 0.5, 0.0678], ["C", 0.3333, 0.8333, 0.0678], ["C", 0.1667, 1.0, 0.0678], ["C", 0.3333, 0.3333, 0.0678], ["C", 0.5, 0.6667, 0.0678], ["C", 0.5, 0.1667, 0.0678], ["C", 0.6667, 0.5, 0.0678], ["C", 0.8333, 0.8333, 0.0678], ["C", 0.6667, 1.0, 0.0678], ["C", 0.8333, 0.3333, 0.0678], ["C", 0.0, 0.6667, 0.0678], ["C", 0.0, 0.1667, 0.0678], ["Si", 0.1667, 0.5, 0.1087], ["Si", 0.3333, 0.8333, 0.1087], ["Si", 0.1667, 1.0, 0.1087], ["Si", 0.3333, 0.3333, 0.1087], ["Si", 0.5, 0.6667, 0.1087], ["Si", 0.5, 0.1667, 0.1087], ["Si", 0.6667, 0.5, 0.1087], ["Si", 0.8333, 0.8333, 0.1087], ["Si", 0.6667, 1.0, 0.1087], ["Si", 0.8333, 0.3333, 0.1087], ["Si", 0.0, 0.6667, 0.1087], ["Si", 0.0, 0.1667, 0.1087], ["C", 0.1667, 0.6667, 0.1223], ["C", 0.3333, 0.0, 0.1223], ["C", 0.1667, 0.1667, 0.1223], ["C", 0.3333, 0.5, 0.1223], ["C", 0.5, 0.8333, 0.1223], ["C", 0.5, 0.3333, 0.1223], ["C", 0.6667, 0.6667, 0.1223], ["C", 0.8333, 0.0, 0.1223], ["C", 0.6667, 0.1667, 0.1223], ["C", 0.8333, 0.5, 0.1223], ["C", 0.0, 0.8333, 0.1223], ["C", 0.0, 0.3333, 0.1223], ["Si", 0.1667, 0.6667, 0.163], ["Si", 0.3333, 0.0, 0.163], ["Si", 0.1667, 0.1667, 0.163], ["Si", 0.3333, 0.5, 0.163], ["Si", 0.5, 0.8333, 0.163], ["Si", 0.5, 0.3333, 0.163], ["Si", 0.6667, 0.6667, 0.163], ["Si", 0.8333, 0.0, 0.163], ["Si", 0.6667, 0.1667, 0.163], ["Si", 0.8333, 0.5, 0.163], ["Si", 0.0, 0.8333, 0.163], ["Si", 0.0, 0.3333, 0.163], ["C", 1.0, 0.5, 0.1765], ["C", 0.1667, 0.8333, 0.1765], ["C", 0.0, 0.0, 0.1765], ["C", 0.1667, 0.3333, 0.1765], ["C", 0.3333, 0.6667, 0.1765], ["C", 0.3333, 0.1667, 0.1765], ["C", 0.5, 0.5, 0.1765], ["C", 0.6667, 0.8333, 0.1765], ["C", 0.5, 1.0, 0.1765], ["C", 0.6667, 0.3333, 0.1765], ["C", 0.8333, 0.6667, 0.1765], ["C", 0.8333, 0.1667, 0.1765], ["Si", 1.0, 0.5, 0.2173], ["Si", 0.1667, 0.8333, 0.2173], ["Si", 0.0, 0.0, 0.2173], ["Si", 0.1667, 0.3333, 0.2173], ["Si", 0.3333, 0.6667, 0.2173], ["Si", 0.3333, 0.1667, 0.2173], ["Si", 0.5, 0.5, 0.2173], ["Si", 0.6667, 0.8333, 0.2173], ["Si", 0.5, 1.0, 0.2173], ["Si", 0.6667, 0.3333, 0.2173], ["Si", 0.8333, 0.6667, 0.2173], ["Si", 0.8333, 0.1667, 0.2173], ["C", 0.1667, 0.6667, 0.231], ["C", 0.3333, 0.0, 0.231], ["C", 0.1667, 0.1667, 0.231], ["C", 0.3333, 0.5, 0.231], ["C", 0.5, 0.8333, 0.231], ["C", 0.5, 0.3333, 0.231], ["C", 0.6667, 0.6667, 0.231], ["C", 0.8333, 0.0, 0.231], ["C", 0.6667, 0.1667, 0.231], ["C", 0.8333, 0.5, 0.231], ["C", 0.0, 0.8333, 0.231], ["C", 0.0, 0.3333, 0.231], ["H", 0.1667, 0.6667, 0.254], ["H", 0.3333, 0.0, 0.254], ["H", 0.1667, 0.1667, 0.254], ["H", 0.3333, 0.5, 0.254], ["H", 0.5, 0.8333, 0.254], ["H", 0.5, 0.3333, 0.254], ["H", 0.6667, 0.6667, 0.254], ["H", 0.8333, 0.0, 0.254], ["H", 0.6667, 0.1667, 0.254], ["H", 0.8333, 0.5, 0.254], ["H", 0.0, 0.8333, 0.254], ["H", 0.0, 0.3333, 0.254], ["O", 0.6879, 0.9921, 0.917], ["O", 0.6726, 0.308, 0.7234], ["O", 0.2433, 0.6229, 0.8448], ["O", 0.0817, 0.7796, 0.8055], ["O", 0.8855, 0.6341, 0.7254], ["O", 0.251, 0.8716, 0.6863], ["O", 0.3392, 0.6532, 0.9642], ["Ta", 0.2867, 0.6791, 0.7555], ["La", 0.9937, 0.4804, 0.82], ["O", 0.5075, 0.4963, 0.6273], ["Ta", 0.7371, 0.9235, 0.836], ["O", 0.7905, 0.7774, 0.8357], ["Ta", 0.0699, 0.7723, 0.7098], ["O", 0.9814, 0.9953, 0.9654], ["O", 0.4821, 0.4318, 0.717], ["O", 0.1525, 0.6552, 0.7267], ["O", 0.1264, 0.4438, 0.9163], ["O", 0.8324, 0.6402, 0.6252], ["O", 0.691, 0.4906, 0.6772], ["O", 0.5367, 0.9832, 0.6743], ["O", 0.798, 0.2932, 0.9175], ["Ta", 0.8548, 0.1074, 0.7673], ["O", 0.3861, 0.5673, 0.6815], ["Ta", 0.9788, 0.0919, 0.707], ["O", 0.3352, 0.162, 0.9644], ["O", 0.0935, 0.9553, 0.8507], ["O", 0.8207, 0.0098, 0.675], ["O", 0.3609, 0.8543, 0.7755], ["Ta", 0.5296, 0.0814, 0.7963], ["O", 0.4174, 0.1463, 0.6801], ["Ta", 0.6881, 0.0091, 0.6484], ["O", 0.9814, 0.6706, 0.6736], ["O", 0.0076, 0.3942, 0.8636], ["O", 0.8399, 0.1604, 0.9666], ["O", 0.6641, 0.5041, 0.7628], ["O", 0.9932, 0.5068, 0.6249], ["O", 0.4602, 0.4351, 0.8086], ["Ta", 0.216, 0.9584, 0.7836], ["O", 0.6617, 0.8461, 0.6274], ["La", 0.4023, 0.8687, 0.8576], ["La", 0.2306, 0.3389, 0.7838], ["O", 0.3464, 0.1462, 0.6277], ["O", 0.8166, 0.1624, 0.6254], ["O", 0.984, 0.6697, 0.8684], ["O", 0.9797, 0.4726, 0.9643], ["O", 0.1671, 0.0934, 0.7923], ["O", 0.6066, 0.1147, 0.8692], ["O", 0.0405, 0.1469, 0.7472], ["O", 0.5959, 0.9787, 0.8189], ["O", 0.181, 0.3405, 0.6287], ["O", 0.3174, 0.6612, 0.6274], ["Ta", 0.6861, 0.4826, 0.7198], ["O", 0.8023, 0.9555, 0.7922], ["O", 0.5125, 0.0068, 0.6244], ["O", 0.6812, 0.7064, 0.7086], ["Ta", 0.3188, 0.0021, 0.9389], ["O", 0.1791, 0.5465, 0.7853], ["La", 0.5235, 0.0573, 0.7217], ["Ta", 0.6136, 0.1116, 0.9072], ["O", 0.488, 0.1962, 0.9193], ["O", 0.8918, 0.3759, 0.6743], ["O", 0.3563, 0.5377, 0.7504], ["O", 0.8171, 0.5641, 0.8187], ["O", 0.1441, 0.8894, 0.7461], ["O", 0.4095, 0.9398, 0.9094], ["O", 0.3617, 0.3684, 0.9201], ["Ta", 0.2022, 0.4837, 0.8732], ["O", 0.1787, 0.8443, 0.9637], ["O", 0.1591, 0.3539, 0.9642], ["O", 0.4126, 0.1069, 0.7665], ["O", 0.6492, 0.3504, 0.9658], ["O", 0.8839, 0.0666, 0.8559], ["Ta", 0.9651, 0.7719, 0.8385], ["O", 0.3557, 0.0037, 0.819], ["O", 0.9743, 0.9685, 0.6278], ["O", 0.1701, 0.9685, 0.9138], ["La", 0.9392, 0.6959, 0.9218], ["O", 0.6829, 0.5117, 0.9143], ["Ta", 0.8322, 0.4758, 0.6523], ["O", 0.2376, 0.3448, 0.8595], ["La", 0.1545, 0.4978, 0.66], ["O", 0.6655, 0.0975, 0.7665], ["O", 0.484, 0.0087, 0.9639], ["La", 0.0969, 0.1131, 0.8828], ["O", 0.5846, 0.822, 0.861], ["Ta", 0.361, 0.9929, 0.6538], ["Ta", 0.6365, 0.4541, 0.8006], ["O", 0.867, 0.8629, 0.9109], ["O", 0.9725, 0.1575, 0.9215], ["Ta", 0.5403, 0.3823, 0.9364], ["O", 0.0101, 0.9294, 0.7005], ["O", 0.2041, 0.8616, 0.6275], ["O", 0.6859, 0.3384, 0.6263], ["O", 0.8418, 0.6694, 0.9649], ["La", 0.3868, 0.3405, 0.6626], ["Ta", 0.8282, 0.9636, 0.938], ["Ta", 0.9544, 0.3149, 0.9388], ["O", 0.4836, 0.4978, 0.9646], ["La", 0.8342, 0.7903, 0.6606], ["O", 0.9608, 0.2712, 0.7903], ["Ta", 0.4856, 0.6214, 0.7153], ["Ta", 0.3194, 0.5086, 0.9369], ["O", 0.459, 0.7827, 0.7283], ["O", 0.8065, 0.0814, 0.7253], ["O", 0.364, 0.6144, 0.9024], ["O", 0.681, 0.8408, 0.9652], ["O", 0.6378, 0.2792, 0.8075], ["O", 0.1167, 0.253, 0.6893]]}, "definitions": "The barrier for holes is the channel's valence edge less the insulator's, and that for electrons is the insulator's conduction edge less the channel's. By our own rule, the glass's valence edge passes over one filled level for every 20 anions, which in oxides usually puts it 0.2 to 0.7 eV under the highest, and with nitrogen can put it further. Its conduction edge passes over up to as many empty levels that are spread over fewer than ten atoms.", "notes_on_the_results": {"known_limit": "Against 12 measured cases on GaN and SiC, ten of this method's conduction edges were within about 0.8 eV, as often high as low. MgO's was about 3 eV too low, and that of an oxide of Al and Ti 1.5 eV too high. So a change in the barrier for electrons between insulators was no better than predicting none. "}, "run_times": ["r²SCAN and HSE06 on the channel's crystal (8 atoms): 8 s on 16 vCPUs (Intel Xeon).", "melt, quench and vibrations of the glass with PET-MAD, 6 runs (96 atoms): 793 to 2,011 s each on 4 vCPUs (AMD EPYC, Intel Xeon).", "r²SCAN relaxation of the glass in the DFT code, 6 runs (96 atoms): 142 to 574 s each on 16 vCPUs (AMD EPYC, Intel Xeon).", "levels of the glass in the DFT code, once with HSE06 and twice with dielectric-dependent PBE0, 6 runs (96 atoms): 222 to 411 s each on 16 vCPUs (AMD EPYC, Intel Xeon).", "melt and quench of the insulator on the channel with PET-MAD, 10 runs (276 atoms): 872 to 1,686 s each on 16 vCPUs (AMD EPYC, Intel Xeon).", "r²SCAN relaxation of the stack in the DFT code, 10 runs (372 atoms): 216 to 773 s each on 16 vCPUs (AMD EPYC, Intel Xeon)."]}